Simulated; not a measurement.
{"formula": "Au8In2Sn", "space_group": "Immm", "property": "electric field gradients and quadrupole couplings", "method": {"name": "r²SCAN", "program": "dft", "known_error": "These runs use's own PAW data, which differ from the ground state's."}, "notes": ["The gradients are for atoms at rest. Vzz is the tensor's principal value of largest size. A coupling is the size of eQVzz/h, for the isotope's tabulated quadrupole moment Q (Stone, IAEA, INDC(NDS)-0833, 2021). A site's number counts its element's sites in the structure's order.", "Spin–orbit coupling is left out, which can move the gradients at and beside Au, In and Sn. In our tests it moved some heavy elements' by next to nothing, and Bi's in Bi₂Se₃ by over half."], "caution": "Some of these results are doubtful; see the notes after them.", "values": {"sites": {"Au1": {"Vzz_1e21_V_per_m2": 6.56, "asymmetry": 0.55, "Vzz_axis": "along b", "isotope": "197Au", "quadrupole_coupling_size_MHz": 86.7, "highest_NQR_line_MHz": 45.5}, "Au2": {"Vzz_1e21_V_per_m2": 11.0, "asymmetry": 0.66, "Vzz_axis": "along a", "isotope": "197Au", "quadrupole_coupling_size_MHz": 146, "highest_NQR_line_MHz": 78.1}, "Au3": {"Vzz_1e21_V_per_m2": 9.34, "asymmetry": 0.28, "Vzz_axis": "at 71° to its shortest bond (to Au)", "isotope": "197Au", "quadrupole_coupling_size_MHz": 123, "highest_NQR_line_MHz": 62.6}, "In": {"Vzz_1e21_V_per_m2": -6.29, "asymmetry": 0.21, "isotope": "115In", "quadrupole_coupling_size_MHz": 117, "highest_NQR_line_MHz": 19.5}, "Sn": {"Vzz_1e21_V_per_m2": 5.88, "asymmetry": 0.28}}}, "structure": {"cell": {"a": 4.083, "b": 8.842, "c": 11.917}, "sites": [["Au", "4g", 0, 0.2499, 0], ["Au", "4i", 0, 0, 0.174], ["Au", "8l", 0, 0.2367, 0.335], ["In", "4j", 0.5, 0, 0.3544], ["Sn", "2b", 0, 0.5, 0.5]], "relaxed_in": "r²SCAN", "starting_structure": "a calculated one from the Alexandria database"}, "ground_state": {"method": "r²SCAN", "program": "dft", "energy_above_hull_meV_per_atom": 36, "magnetic_order": "none"}, "notes_on_the_results": {"notes": ["By Löwdin's projections in the DFT code, Au1's d orbitals hold 9.70 electrons, and dxy + dx²−y² − (dxz + dyz)/2 − dz² is +0.02, with z along the axis of Vzz; Au2's d orbitals hold 9.71 electrons, and dxy + dx²−y² − (dxz + dyz)/2 − dz² is +0.01, with z along the axis of Vzz; Au3's d orbitals hold 9.73 electrons, and dxy + dx²−y² − (dxz + dyz)/2 − dz² is −0.02, with z along the axis of Vzz. These counts move charge from anions to cations, so they compare only between sites with like neighbours, and to about 0.03 electron. A positive imbalance makes Vzz more positive, but uneven p orbitals, which aren't counted, often outweigh it.", "The gradient at Au1, Au2 and Au3 is less sure than the known error says. Those of linear gold(I) were 11 to 38% too small, and those of square-planar gold(III) up to 1.9 mm/s off, most of all where the measured one is near zero.", "At In and Sn, a coarser mesh of k-points may change the gradient by up to a quarter, or by 0.04 × 10²¹ V/m² where it is small.", "The remaining notes are on the crystal's structure and ground state.", "The crystal's relaxation began in space group C2/m with 11 atoms in the primitive cell, and ended within 0.03 Å of the higher symmetry of space group Immm."]}, "run_times": {"this_property": ["r²SCAN single point with electric field gradients (11 atoms, 864 k-points): 54 s on 16 vCPUs (Intel Xeon).", "r²SCAN single point with electric field gradients on a coarser k-mesh as a check (11 atoms, 432 k-points): 59 s on 4 vCPUs (Intel Xeon).", "r²SCAN single point (11 atoms, 384 k-points): 30 s on 16 vCPUs (AMD EPYC).", "Together these used 26 vCPU-minutes."]}}